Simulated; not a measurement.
{"formula": "BaTi(PO4)2", "space_group": "C2/m", "property": "infrared spectrum", "method": {"name": "r²SCAN, from the harmonic vibrations at Γ and the Born charges", "program": "dft", "known_error": "In our tests of r²SCAN on 200 measured infrared and Raman lines of 41 crystals, half of the frequencies were within 1.6% and nine in ten within 7%, soft ones worst, but no intensity was compared with a measurement."}, "notes": ["By symmetry, the optical modes are 9Ag + 6Bg, seen in Raman spectra alone; and 7Au + 11Bu, seen in infrared spectra alone.", "Only a few kinds of bond are examined in naming a mode's motion, so it may also stretch others.", "The lines are at their harmonic, transverse frequencies. Stability away from Γ wasn't calculated. Intensities are areas, averaged over directions and for a mole of the formula as it's written. A relative one has the largest as 100, and is null where symmetry forbids the line. Brackets give the direction of the field that is absorbed. Only the main shares of the kinetic energy are given.", "The remaining notes are on the crystal's structure and ground state.", "In a wide-gap oxide of Ti, V, Nb, Ta, Mo or W, the gap in r²SCAN is typically 0 to 15% below the measured edge of absorption, by our tests."], "caution": "Some of these results are doubtful; see the notes after them.", "structure": {"cell": {"a": 8.294, "b": 5.205, "c": 7.739, "beta": 94.32}, "sites": [["Ba", "2a", 0, 0, 0], ["Ti", "2c", 0, 0, 0.5], ["P", "4i", 0.3655, 0, 0.7081], ["O", "4i", 0.2233, 0, 0.5696], ["O", "4i", 0.3158, 0, 0.8922], ["O", "8j", 0.03, 0.2591, 0.3204]], "relaxed_in": "r²SCAN", "starting_structure": "a calculated one from the Materials Project"}, "values": {"infrared_active_lines": 18, "strongest_line_cm-1": 936, "its_intensity_km_per_mol": 3357, "total_intensity_km_per_mol": 14627, "highest_polar_longitudinal_frequency_cm-1": 1182, "lines": [{"frequency_cm-1": 71, "symmetry": "Au (∥ b)", "relative_intensity": 2, "raman_active": false, "kinetic_energy": "Ba 59%, O 26%"}, {"frequency_cm-1": 72, "symmetry": "Bu (⊥ b)", "relative_intensity": 1, "raman_active": false, "kinetic_energy": "Ba 62%, O 18%"}, {"frequency_cm-1": 100, "symmetry": "Bg", "relative_intensity": null, "raman_active": true, "kinetic_energy": "O 100%", "motion": "turns PO₄ groups"}, {"frequency_cm-1": 130, "symmetry": "Bu (⊥ b)", "relative_intensity": 6, "raman_active": false, "kinetic_energy": "Ba 54%, O 35%"}, {"frequency_cm-1": 136, "symmetry": "Au (∥ b)", "relative_intensity": 2, "raman_active": false, "kinetic_energy": "O 86%", "motion": "turns PO₄ groups"}, {"frequency_cm-1": 161, "symmetry": "Ag", "relative_intensity": null, "raman_active": true, "kinetic_energy": "O 78%, P 22%", "motion": "shifts PO₄ groups"}, {"frequency_cm-1": 185, "symmetry": "Bg", "relative_intensity": null, "raman_active": true, "kinetic_energy": "O 78%, P 22%", "motion": "shifts PO₄ groups"}, {"frequency_cm-1": 189, "symmetry": "Bu (⊥ b)", "relative_intensity": 3, "raman_active": false, "kinetic_energy": "O 82%", "motion": "turns PO₄ groups"}, {"frequency_cm-1": 224, "symmetry": "Ag", "relative_intensity": null, "raman_active": true, "kinetic_energy": "O 76%, P 24%", "motion": "shifts PO₄ groups"}, {"frequency_cm-1": 236, "symmetry": "Au (∥ b)", "relative_intensity": 4, "raman_active": false, "kinetic_energy": "O 99%", "motion": "turns PO₄ groups"}, {"frequency_cm-1": 238, "symmetry": "Bg", "relative_intensity": null, "raman_active": true, "kinetic_energy": "O 97%", "motion": "turns PO₄ groups"}, {"frequency_cm-1": 286, "symmetry": "Bu (⊥ b)", "relative_intensity": 51, "raman_active": false, "kinetic_energy": "Ti 69%, O 26%"}, {"frequency_cm-1": 301, "symmetry": "Au (∥ b)", "relative_intensity": 46, "raman_active": false, "kinetic_energy": "Ti 60%, O 40%"}, {"frequency_cm-1": 353, "symmetry": "Ag", "relative_intensity": null, "raman_active": true, "kinetic_energy": "O 78%, P 22%"}, {"frequency_cm-1": 392, "symmetry": "Bu (⊥ b)", "relative_intensity": 6, "raman_active": false, "kinetic_energy": "O 99%", "motion": "bends PO₄ groups"}, {"frequency_cm-1": 412, "symmetry": "Au (∥ b)", "relative_intensity": 6, "raman_active": false, "kinetic_energy": "O 96%", "motion": "bends PO₄ groups"}, {"frequency_cm-1": 426, "symmetry": "Ag", "relative_intensity": null, "raman_active": true, "kinetic_energy": "O 99%", "motion": "bends PO₄ groups"}, {"frequency_cm-1": 450, "symmetry": "Bu (⊥ b)", "relative_intensity": 23, "raman_active": false, "kinetic_energy": "Ti 68%, O 28%", "motion": "stretches Ti–O"}, {"frequency_cm-1": 453, "symmetry": "Bg", "relative_intensity": null, "raman_active": true, "kinetic_energy": "O 100%", "motion": "bends PO₄ groups"}, {"frequency_cm-1": 515, "symmetry": "Bu (⊥ b)", "relative_intensity": 8, "raman_active": false, "kinetic_energy": "O 66%, P 31%", "motion": "bends PO₄ groups"}, {"frequency_cm-1": 539, "symmetry": "Ag", "relative_intensity": null, "raman_active": true, "kinetic_energy": "O 70%, P 30%", "motion": "bends PO₄ groups"}, {"frequency_cm-1": 571, "symmetry": "Bg", "relative_intensity": null, "raman_active": true, "kinetic_energy": "O 62%, P 38%", "motion": "bends PO₄ groups"}, {"frequency_cm-1": 588, "symmetry": "Au (∥ b)", "relative_intensity": 0, "raman_active": false, "kinetic_energy": "O 61%, P 30%", "motion": "bends PO₄ groups"}, {"frequency_cm-1": 636, "symmetry": "Ag", "relative_intensity": null, "raman_active": true, "kinetic_energy": "O 75%, P 25%", "motion": "bends PO₄ groups"}, {"frequency_cm-1": 643, "symmetry": "Bu (⊥ b)", "relative_intensity": 9, "raman_active": false, "kinetic_energy": "O 59%, P 29%", "motion": "bends PO₄ groups"}, {"frequency_cm-1": 936, "symmetry": "Au (∥ b)", "relative_intensity": 100, "raman_active": false, "kinetic_energy": "O 58%, P 41%", "motion": "stretches P–O antisymmetrically"}, {"frequency_cm-1": 951, "symmetry": "Bg", "relative_intensity": null, "raman_active": true, "kinetic_energy": "O 63%, P 37%", "motion": "stretches P–O antisymmetrically"}, {"frequency_cm-1": 954, "symmetry": "Bu (⊥ b)", "relative_intensity": 88, "raman_active": false, "kinetic_energy": "O 65%, P 34%", "motion": "stretches P–O antisymmetrically"}, {"frequency_cm-1": 973, "symmetry": "Ag", "relative_intensity": null, "raman_active": true, "kinetic_energy": "O 68%, P 32%", "motion": "stretches P–O antisymmetrically"}, {"frequency_cm-1": 1023, "symmetry": "Bu (⊥ b)", "relative_intensity": 29, "raman_active": false, "kinetic_energy": "O 95%", "motion": "stretches P–O"}, {"frequency_cm-1": 1040, "symmetry": "Ag", "relative_intensity": null, "raman_active": true, "kinetic_energy": "O 96%", "motion": "stretches P–O"}, {"frequency_cm-1": 1089, "symmetry": "Bu (⊥ b)", "relative_intensity": 53, "raman_active": false, "kinetic_energy": "O 58%, P 42%", "motion": "stretches P–O antisymmetrically"}, {"frequency_cm-1": 1182, "symmetry": "Ag", "relative_intensity": null, "raman_active": true, "kinetic_energy": "O 59%, P 41%", "motion": "stretches P–O antisymmetrically"}]}, "ground_state": {"method": "r²SCAN", "program": "dft", "energy_above_hull_meV_per_atom": 0, "magnetic_order": "none"}, "notes_on_the_results": {"notes": ["The second strongest line, at 954 cm⁻¹, is 88% as strong as the strongest, so a small error could make them change places.", "The Born charges, as means over directions and each element's atoms, are 2.78 for Ba, 5.57 for Ti, 4.31 for P and −2.12 for O. A line's dipole needn't follow from the mean Born charges, since their principal values run from −4.54 to −0.96 for O."]}, "run_times": {"this_property": ["r²SCAN DFPT Γ-point phonons, permittivity and Born charges with their ground state (12 atoms, 63 k-points, further k-points of its own for the field's response): 21 s on 16 vCPUs (AMD EPYC)."]}}